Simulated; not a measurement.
{"formula": "Cs4AuH2Cl", "space_group": "P2/m", "property": "orbital make-up of the electronic states", "method": {"name": "r²SCAN+rVV10, with Löwdin's projections of the states", "program": "our DFT code", "known_error": "In our tests on 61 crystals, our DFT code and VASP agreed within 0.05 eV on a centre and 1 point on a share nine times in ten, but another choice of orbitals often changes a share by 10 to 60% of itself, and typically moves a centre by 0.1 eV, or by 0.3 for an early metal's d and 0.7 for a metal's p."}, "notes": ["Our DFT code projects the states on free atoms' orbitals, made orthogonal by Löwdin's method, and our own script averages over energy, so counts and shares are approximate.", "A shell's centre is the mean energy of the middle 80% of its filled states, over all its element's atoms, and its marks are the means around their 10% and 90% points. Its count includes its share of the bonds, so a formally empty shell has one too.", "Energies are from the valence-band top, and states are counted down to −12 eV, or −17 for Cs 5p and Cl 3p. A shell may have gaps between its marks, so its centre is a mean and needn't be a level. Weight in a distant band can pull a mark far out, and the centre too.", "The shares of the highest filled and the lowest empty state are means over any states that are degenerate with them. Those within 0.3 eV can differ, since a flatter band nearby can outweigh that state.", "The empty d shell of Cs isn't projected on, so the other atoms' shares take in part of that weight.", "These states are calculated without spin–orbit coupling, which would split Au 5d and Cs 5p.", "The remaining notes are on the crystal's structure and ground state.", "In our tests on compounds of Rh, Ir, Pd, Pt or Au with oxygen or a halogen, the gap in r²SCAN+rVV10 was typically 30 to 50% narrower than HSE06's, which may itself be too wide."], "caution": "Some of these results are doubtful; see the notes after them.", "values": {"filled_shells": {"Cs 5p": {"electrons_per_atom": 6.0, "centre_eV": -8.2, "lower_mark_eV": -8.5, "upper_mark_eV": -8.0}, "Au 5d": {"electrons_per_atom": 9.9, "centre_eV": -2.04, "lower_mark_eV": -2.1, "upper_mark_eV": -2.0}, "H 1s": {"electrons_per_atom": 1.6, "centre_eV": -0.33, "lower_mark_eV": -0.8, "upper_mark_eV": -0.2}, "Cl 3p": {"electrons_per_atom": 5.8, "centre_eV": -2.58, "lower_mark_eV": -2.7, "upper_mark_eV": -2.5}}, "shares_within_0.3_eV_of_the_valence_band_top_percent": {"H 1s": 79, "Cl 3p": 1, "the rest": 20}, "shares_within_0.3_eV_of_the_conduction_band_bottom_percent": {"Cl 3p": 1, "H 1s": 1, "the rest": 98}, "shares_of_the_highest_filled_state_percent": {"H 1s": 61, "the rest": 39}, "shares_of_the_lowest_empty_state_percent": {"Cl 3p": 2, "the rest": 98}}, "structure": {"cell": {"a": 8.166, "b": 4.672, "c": 8.219, "beta": 109.06}, "sites": [["Cs", "2m", 0.2459, 0, 0.722], ["Cs", "2n", 0.2679, 0.5, 0.283], ["Au", "1a", 0, 0, 0], ["H", "1f", 0, 0.5, 0.5], ["H", "1g", 0.5, 0, 0.5], ["Cl", "1e", 0.5, 0.5, 0]], "relaxed_in": "r²SCAN+rVV10", "starting_structure": "a calculated one from the Alexandria database"}, "ground_state": {"method": "r²SCAN+rVV10", "program": "our DFT code", "energy_above_hull_meV_per_atom": 51, "magnetic_order": "none"}, "notes_on_the_results": {"notes": ["The highest energy at which Cs 5p holds most of the states is −7.92 eV, and the next band begins 5.15 eV above that.", "The rest of the states lies in shells that aren't named, such as most elements' outer s, or in no orbital, as between the atoms. At the conduction-band bottom it is so large that the named shells are a poor description. Most metals' empty p shells aren't projected on, so their neighbours' counts and shares take in part of that weight."]}, "run_times": {"this_property": ["Our DFT code, r²SCAN+rVV10 single point with density of states (8 atoms, 96 k-points, 588-point k-mesh for the density of states): 27 s on 16 vCPUs (Intel Xeon)."]}}